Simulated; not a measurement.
{"formula": "Y2ScCSb", "space_group": "P4/mmm", "property": "Mössbauer parameters", "of": {"nucleus": "121Sb"}, "method": {"name": "r²SCAN", "program": "dft", "known_error": "In our tests its isomer shifts missed 16 measured ones by 0.5 mm/s on average, and its quadrupole couplings missed 83 measured ones of various elements, three of them Sb's, by 10% in the median."}, "notes": ["The parameters are for atoms at rest. Velocities are for the γ ray of 37.13 keV. The coupling is eQVzz, for the ground level's tabulated quadrupole moment Q of −543 mb (Stone, IAEA, INDC(NDS)-0833, 2021).", "The isomer shift is against InSb, from the density at the nucleus by a straight line that is fitted to the measured shifts of 16 sites. In our tests that line put InSb itself at +0.47 mm/s, and not at zero. How well it ranks similar crystals hasn't been tested.", "Spin–orbit coupling is left out, which can move the gradients at and beside Sb. In our tests it moved some heavy elements' by next to nothing, and Bi's in Bi₂Se₃ by over half."], "structure": {"cell": {"a": 4.877, "c": 4.54}, "sites": [["Y", "2e", 0, 0.5, 0.5], ["Sc", "1a", 0, 0, 0], ["C", "1b", 0, 0, 0.5], ["Sb", "1c", 0.5, 0.5, 0]], "relaxed_in": "r²SCAN", "starting_structure": "a calculated one from the Alexandria database"}, "values": {"sites": {"Sb": {"isomer_shift_mm_per_s": 1.84, "quadrupole_coupling_mm_per_s": 3.66, "Vzz_1e21_V_per_m2": -8.35, "asymmetry": 0, "Vzz_axis": "along c"}}}, "ground_state": {"method": "r²SCAN", "program": "dft", "energy_above_hull_meV_per_atom": 91, "magnetic_order": "none"}, "notes_on_the_results": {"notes": ["By Löwdin's projections, Sb's valence shell holds 1.52 s and 3.89 p electrons, of which the p orbital along the axis of Vzz holds 1.31 electrons, and the two across it 1.29 each on average. These counts move charge from anions to cations, so they compare only between sites with like neighbours, and to about 0.03 electron. In our tests an imbalance of under 0.2 electron followed the gradient poorly. In a few test crystals an s electron was worth about −19 mm/s of shift, and a p electron +1."]}, "run_times": {"this_property": ["r²SCAN single point with electric field gradients, 2 runs (5 atoms): 14 s (1,620 k-points) and 26 s (3,600 k-points) on 4 vCPUs (AMD EPYC).", "r²SCAN single point (5 atoms, 784 k-points): 10 s on 4 vCPUs (AMD EPYC).", "Together these used 3.3 vCPU-minutes."]}}